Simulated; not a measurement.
{"formula": "Cu2AgSn", "space_group": "Fm-3m", "property": "plasma frequency and Fermi velocity", "method": {"name": "r²SCAN", "program": "The DFT code and BoltzTraP2 26.3.1", "known_error": "In our tests on 28 metals, its plasma frequencies missed the measured ones by 13% in the median and were mostly too high, most of all in the magnets Fe and FeSn, at 1.7 and 2.6 times the measured."}, "notes": ["BoltzTraP2 interpolated the bands from 120 irreducible k-points. The sums over the Fermi surface are at 300 K, without spin–orbit coupling. The plasma frequency is Drude's, unscreened. All electrons are taken to have one mean free path λ, which isn't calculated. Correlations that make electrons heavier are left out.", "The remaining notes are on the crystal's structure and ground state.", "r²SCAN puts grey tin, the reference for Sn, about 0.1 eV per atom too far below white tin, the metal (against the real difference in Mehl et al., arXiv:2010.07168). So a metal's formation energy can be about 0.1 eV too high for each Sn atom, as our fit to measured intermetallics also finds, with a wide scatter. That changes its energy above the hull only where elemental Sn is a competing phase."], "values": {"plasma_frequency_eV": 7.56, "rms_fermi_velocity_1e5_m_per_s": 12.6, "resistivity_times_mean_free_path_1e-16_ohm_m2": 10.9}, "structure": {"cell": {"a": 6.301}, "sites": [["Cu", "8c", 0.25, 0.25, 0.25], ["Ag", "4a", 0, 0, 0], ["Sn", "4b", 0.5, 0.5, 0.5]], "relaxed_in": "r²SCAN", "starting_structure": "a calculated one from the Alexandria database"}, "ground_state": {"method": "r²SCAN", "program": "dft", "energy_above_hull_meV_per_atom": 100, "magnetic_order": "none"}, "notes_on_the_results": {"notes": ["On their own k-mesh, these sums have 0.22 states per eV and atom at the Fermi level."]}, "run_times": {"this_property": ["r²SCAN single point with band energies, 3 runs (4 atoms, 9×9×9 k-mesh): from 4 s (bands at 56 k-points) to 17 s (bands at 320 k-points) on 4 vCPUs (Intel Xeon), summing to 26 s.", "BoltzTraP2, band interpolation and Boltzmann transport, 2 runs (4 atoms, 3 bands): 7 s (120 irreducible k-points) and 8 s (56 irreducible k-points) on 4 vCPUs (Intel Xeon).", "Together these used 2.7 vCPU-minutes."]}}